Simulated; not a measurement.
{"reaction": "[Ni(NH₂OH)(H₂O)₅]²⁺ + NH₂OH ⇌ [Ni(NH₂OH)₂(H₂O)₄]²⁺ + H₂O", "what": "Binding of NH₂OH, to give Ni(II) with 2 × hydroxylamine, at a net charge of +2", "ligand": {"name": "hydroxylamine", "as_a_neutral_molecule": "NH₂OH", "SMILES_without_its_movable_protons,_and_with_its_donors_numbered": "[NH2:1][O-:2]"}, "about": "An equilibrium in water at 25 °C and infinite dilution, of the sort that decides what wet etches, cleans and polishes dissolve and keep in solution. A complex here has one central atom, and is given in its lowest form found, with whatever number of bound waters that has. Ions and ligands are crossed to fill series, so many of these species would really precipitate, polymerise or react further, or form too slowly to be seen, and none of that is considered.", "series": ["Binding of NH₂OH, to give M(II) with 2 × hydroxylamine, at a net charge of +2", "Binding of L, with a charge of 0, to give Ni(II) with 2 × L, at a net charge of +2", "Binding of NH₂OH, to give Ni(II) with n × hydroxylamine, at a net charge of +2"], "method": {"solvent": "There are two models of the water, both inside a continuum. The fuller one gives each solute 12 explicit outer waters, beyond any that are bound to its centre. The other has no outer waters. The continuum has no hydrogen bonds, and hydrates small or highly charged ions too weakly, so without outer waters a reaction that neutralises charge is often too favourable by many powers of ten.", "structures": "The learned potential OrbMol-v2, with a cheap continuum and corrections from DFT, searched the number of bound waters, the donors, the protons' places, the shape and the conformation. The lowest forms were then relaxed in B3LYP-D4 by PySCF, in C-PCM water with SMD's radii, with def2-SVP on H to F, def2-TZVP on heavier atoms (less the main groups' f functions), and diffuse functions on N, chalcogens and halogens. They were ranked by their free energy in ωB97M-V, the main method, less 8 kJ/mol for each bound water, which is our estimate of its gain from outer waters. The lowest was given outer waters, as were any close second and any likely form with one or two more bound waters, which may last only among outer ones. The lowest of those was then taken, by that method and the potential's vibrations, or by DFT's own where those were in doubt. It's used in every method. The model with no outer waters uses the form from which that cluster was begun, which needn't be its own lowest. Except under its clusters, a species is described below as it is with no outer waters.", "outer_waters": "The learned potential searched about 250 arrangements of the outer waters on that form, and B3LYP-D4 relaxed the whole of the likeliest cluster in which the solute keeps its protons and ligands. Its vibrations are from one-sided differences of DFT's forces, less the potential's estimate of their anharmonic error. A solute X has the chemical potential of X(H₂O)₁₂, less that of (H₂O)₁₂ at a twelfth of the liquid's concentration. One minimum so stands for the liquid's many arrangements. Bound waters may come off as it relaxes, which leaves more than 12 outer ones, and those further ones are subtracted at water's own chemical potential. The solute's conformation isn't searched again among the waters, so it may keep an inner hydrogen bond that they would really open. A free ligand, or an ion with only water's ligands, usually has the mean of two or three independent searches. Any CCSD(T) value with outer waters is ωB97M-V's, plus what CCSD(T) changes in the reaction without them, in which each proton is for this counted as H₃O⁺ less H₂O. There is none if a species has another form among the waters.", "free_energies": "All methods share the terms for nuclear motion: a rigid rotor with B3LYP-D4's unscaled harmonic vibrations, from differences of its forces, with Grimme's free-rotor entropy for modes under about 100 cm⁻¹. Small imaginary wavenumbers, which waters' nearly free turns often give, count as real. The terms include the spin's multiplicity and the symmetry number, which for a complex and its clusters is that of its donors on the nearest ideal polyhedron, halved if it's chiral and its ligand isn't. A linear complex has the whole molecule's, if that is larger. Other forms, conformers and orbital degeneracy aren't counted. Solutes are at 1 mol/L, and water is the pure liquid.", "energies": "Final energies are single points by PySCF, in the def2-TZVPD basis with density fitting, in SMD's continuum of water at 25 °C, with SMD18's radii for Br and I and at least 2 Å for each metal. Elements past Kr have def2's scalar-relativistic core potentials, and there is no other relativity, no spin–orbit coupling and no counterpoise correction. The second continuum is C-PCM, with 1.2 times the van der Waals radii (1.32 Å for H, and at least 2.4 Å for metals) and no surface tensions. The values in a vacuum are on the same structures. There most ions with two or more negative charges don't bind their last electrons, which only the basis holds in. Open shells are unrestricted. Several fillings of the centre's open shell were tried where its levels lie close. ", "water": "With outer waters, a water molecule's chemical potential is the step from (H₂O)₁₂ to (H₂O)₁₃, by the means of about 16 searches of each. Without them, it's that of one molecule in the continuum, at 55.34 mol/L.", "properties": "Charges, spins and Wiberg's bond orders are of ωB97M-V's orbitals in SMD, in intrinsic atomic orbitals that are built on the free atoms' Hartree–Fock orbitals. The frontier levels are that calculation's too, where the lowest empty one is often a diffuse state, and the dipole is about the centre of mass.", "tests": "Of 464 species that were searched again with twice the starts, 13 came out over 14 kJ/mol lower with outer waters, which is 2.5 powers of ten in a constant, and 13 as much higher. The largest fall was 25 kJ/mol. Of 925 searches of outer waters on ions that had several, 1 ended over 25 kJ/mol above their middle one, or the lower of two. Such a stray is left out, but wouldn't be noticed in a complex with a ligand, which nearly always has only one. In 189 reactions with no outer waters, ωB97M-V/def2-QZVPPD was 2.9 kJ/mol from the main method on average (4.2% of their free energies' mean size). In 189 reactions with no outer waters, ωB97M-V by Psi4 was 0.9 kJ/mol from the main method on average (1.3% of their free energies' mean size).", "runs": "The runs below include those on rival forms, whose warnings needn't apply to the forms that are used."}, "results": [{"model": "with 12 outer waters", "equation": "[Ni(NH₂OH)(H₂O)₅]²⁺ + NH₂OH ⇌ [Ni(NH₂OH)₂(H₂O)₄]²⁺ + H₂O", "known_error": "Against 553 binding constants that were measured, or follow from measured constants, ωB97M-V's values with 12 outer waters were 2.5 powers of ten off on average (50% of their mean size), with a mean error of +1.8. The other methods' average misses were: PBE0-D3(BJ) 3.3, r²SCAN-D4 2.9, CCSD(T) 2.5 (on 131). Between like-charged cases that differ only in the ion or the ligand, the 2741 changes were off by 67% of their measured mean size, and 92% of the 1754 of a power of ten or more had the right sign. Within one oxidation state, the 2708 changes were off by 67% of their measured mean size, and 92% of the 1736 of a power of ten or more had the right sign. The check of ωB97M-V, whose marks were 2 powers of ten, 50% and 85%, was missed. For the 270 with a ligand that we class, like this one, as binding by one donor, the mean error was +0.3, with a standard deviation of 1.9. For the 78 with this case's charges, the mean error was +2.4, with a standard deviation of 1.8. For the 43 with this ion, the mean error was +3.4, with a standard deviation of 2.5. Too few have this ligand to give an error for those.", "scatter": "Independent searches of one solute's outer waters scatter by about 6 kJ/mol, which here is a standard deviation of about 1.5 in the value.", "log₁₀ K of binding": {"ωB97M-V": 2.0, "PBE0-D3(BJ)": 3.1, "r²SCAN-D4": 2.6}, "agreement": "The 3 methods agree in sign, and span 1.1, or 55% of ωB97M-V's value. They share the structures and the model of the water, whose errors aren't in that spread."}, {"model": "with no outer waters", "equation": "[Ni(NH₂OH)(H₂O)₅]²⁺ + NH₂OH ⇌ [Ni(NH₂OH)₂(H₂O)₄]²⁺ + H₂O", "known_error": "Against 553 binding constants that were measured, or follow from measured constants, ωB97M-V's values with no outer waters were 9.3 powers of ten off on average (185% of their mean size), with a mean error of +9.3. The other methods' average misses were: PBE0-D3(BJ) 10.0, r²SCAN-D4 10.1, LC-ωPBE-D3(BJ) 10.4, CCSD(T) 9.1 (on 188). Between like-charged cases that differ only in the ion or the ligand, the 2741 changes were off by 121% of their measured mean size, and 93% of the 1754 of a power of ten or more had the right sign. Within one oxidation state, the 2708 changes were off by 120% of their measured mean size, and 93% of the 1736 of a power of ten or more had the right sign. The check of ωB97M-V, whose marks were 2 powers of ten, 50% and 85%, was missed. For the 270 with a ligand that we class, like this one, as binding by one donor, the mean error was +6.9, with a standard deviation of 5.1. For the 78 with this case's charges, the mean error was +4.3, with a standard deviation of 3.5. For the 43 with this ion, the mean error was +9.3, with a standard deviation of 5.4. Too few have this ligand to give an error for those.", "log₁₀ K of binding": {"ωB97M-V": 2.6, "PBE0-D3(BJ)": 3.0, "r²SCAN-D4": 3.2, "LC-ωPBE-D3(BJ)": 3.3}, "agreement": "The 4 methods agree in sign, and span 0.7, or 27% of ωB97M-V's value. They share the structures and the model of the water, whose errors aren't in that spread.", "in_another_continuum": {"ωB97M-V in C-PCM": 2.6}}], "free_energy's_parts_kJ_per_mol": {"ωB97M-V energy in a vacuum": -56.4, "ωB97M-V SMD solvation": 23.2, "B3LYP-D4 nuclear motion, with spin and symmetry": 18.4, "total with no outer waters": -14.8, "ωB97M-V change to the model with outer waters": 3.6, "total with 12 outer waters": -11.3}, "species": [{"species": "[Ni(NH₂OH)(H₂O)₅]²⁺", "spin": "triplet", "spins_tried": ["triplet"], "ωB97M-V_⟨S²⟩": 2.003, "coordination_number": 6, "shape": "octahedral", "opposite_each_other": ["H₂O and H₂O", "H₂O and H₂O", "H₂O and amine N of NH₂OH"], "bonds_to_the_centre": [{"donor": "amine N of NH₂OH", "B3LYP-D4_lengths_Å": [2.086], "ωB97M-V_bond_orders": [0.23]}, {"donor": "H₂O", "B3LYP-D4_lengths_Å": [2.092, 2.094, 2.099, 2.099, 2.1], "ωB97M-V_bond_orders": [0.17, 0.16, 0.16, 0.16, 0.16]}], "ωB97M-V_charges_e": {"Ni": 1.39, "NH₂OH": 0.16, "H₂O, on average": 0.09}, "ωB97M-V_spin_on_the_centre": 1.76, "the_ligands'_movable_protons_are_on": {"O on N": 1}, "most_positive_proton": {"on": "O", "ωB97M-V_charge_e": 0.435, "B3LYP-D4_bond_length_Å": 0.972}, "ωB97M-V_levels_eV": {"highest filled": -10.611, "lowest empty": 0.433}, "ωB97M-V_dipole_D": 4.43, "ωB97M-V_SMD_solvation_energy_kJ_per_mol": -885.2, "B3LYP-D4_zero_point_energy_kJ_per_mol": 439.4, "symmetry_number": 4, "searched": {"relaxations by the learned potential": 528, "constitutions ranked by DFT": 43, "forms that DFT began to relax": 11}, "other_forms": [{"form": "[Ni(NH₂OH)(H₂O)₅]²⁺", "spin": "triplet", "shape": "octahedral", "donors": {"O on N of NH₂OH": 1, "H₂O": 5}, "the_ligands'_movable_protons_are_on": {"amine N": 1}, "free_energy_above_it_with_no_outer_waters_kJ_per_mol": {"ωB97M-V": 7.5, "PBE0-D3(BJ)": 7.0, "r²SCAN-D4": 4.5, "LC-ωPBE-D3(BJ)": 8.4}}], "forms_compared_with_outer_waters": {"about": "Each is from its own search, and as DFT left it. Their free energies are by ωB97M-V and the learned potential's vibrations, and are unsure by about 10 kJ/mol. ", "forms": [{"form": "[Ni(NH₂OH)(H₂O)₅]²⁺", "spin": "triplet", "shape": "octahedral", "donors": {"amine N of NH₂OH": 1, "H₂O": 5}, "the_ligands'_movable_protons_are_on": {"O on N": 1}, "free_energy_kJ_per_mol": 0}, {"form": "[Ni(NH₂OH)(H₂O)₅]²⁺", "spin": "triplet", "shape": "octahedral", "donors": {"O on N of NH₂OH": 1, "H₂O": 5}, "the_ligands'_movable_protons_are_on": {"amine N": 1}, "free_energy_kJ_per_mol": 11}]}, "its_clusters_with_outer_waters": [{"hydrogen_bonds_given_to_the_outer_waters": 11, "hydrogen_bonds_taken_from_them": 6, "ωB97M-V_charge_on_them_e": 0.43, "B3LYP-D4_bonds_to_the_centre_Å": {"amine N of NH₂OH": [2.088], "H₂O": [2.101, 2.113, 2.12, 2.13, 2.133]}, "ωB97M-V_chemical_potential_less_that_with_no_outer_waters_kJ_per_mol": -19.0}]}, {"species": "NH₂OH", "spin": "singlet", "the_ligands'_movable_protons_are_on": {"O on N": 1}, "most_positive_proton": {"on": "O", "ωB97M-V_charge_e": 0.421, "B3LYP-D4_bond_length_Å": 0.969}, "ωB97M-V_most_negative_donor's_charge_e": -0.55, "ωB97M-V_levels_eV": {"highest filled": -10.035, "lowest empty": 1.509}, "ωB97M-V_dipole_D": 0.78, "ωB97M-V_SMD_solvation_energy_kJ_per_mol": -21.9, "B3LYP-D4_zero_point_energy_kJ_per_mol": 104.1, "symmetry_number": 1, "searched": {"relaxations by the learned potential": 132, "constitutions ranked by DFT": 2, "forms that DFT began to relax": 3}, "its_clusters_with_outer_waters": [{"hydrogen_bonds_given_to_the_outer_waters": 2, "hydrogen_bonds_taken_from_them": 2, "ωB97M-V_charge_on_them_e": -0.06, "ωB97M-V_chemical_potential_less_that_with_no_outer_waters_kJ_per_mol": 6.5}, {"hydrogen_bonds_given_to_the_outer_waters": 2, "hydrogen_bonds_taken_from_them": 2, "ωB97M-V_charge_on_them_e": -0.05, "ωB97M-V_chemical_potential_less_that_with_no_outer_waters_kJ_per_mol": 9.8}, {"hydrogen_bonds_given_to_the_outer_waters": 1, "hydrogen_bonds_taken_from_them": 2, "ωB97M-V_charge_on_them_e": -0.06, "ωB97M-V_chemical_potential_less_that_with_no_outer_waters_kJ_per_mol": 15.2}]}, {"species": "[Ni(NH₂OH)₂(H₂O)₄]²⁺", "spin": "triplet", "spins_tried": ["triplet", "singlet"], "ωB97M-V_⟨S²⟩": 2.003, "coordination_number": 6, "shape": "octahedral", "opposite_each_other": ["H₂O and H₂O", "H₂O and amine N of NH₂OH", "H₂O and amine N of NH₂OH"], "bonds_to_the_centre": [{"donor": "amine N of NH₂OH", "B3LYP-D4_lengths_Å": [2.092, 2.093], "ωB97M-V_bond_orders": [0.22, 0.22]}, {"donor": "H₂O", "B3LYP-D4_lengths_Å": [2.106, 2.111, 2.111, 2.112], "ωB97M-V_bond_orders": [0.16, 0.16, 0.15, 0.15]}], "ωB97M-V_charges_e": {"Ni": 1.37, "NH₂OH, on average": 0.15, "H₂O, on average": 0.08}, "ωB97M-V_spin_on_the_centre": 1.75, "the_ligands'_movable_protons_are_on": {"O on N": 2}, "most_positive_proton": {"on": "O", "ωB97M-V_charge_e": 0.434, "B3LYP-D4_bond_length_Å": 0.971}, "ωB97M-V_levels_eV": {"highest filled": -10.316, "lowest empty": 0.504}, "ωB97M-V_dipole_D": 3.8, "ωB97M-V_SMD_solvation_energy_kJ_per_mol": -853.2, "B3LYP-D4_zero_point_energy_kJ_per_mol": 488.3, "symmetry_number": 2, "searched": {"relaxations by the learned potential": 1320, "constitutions ranked by DFT": 164, "forms that DFT began to relax": 22}, "B3LYP-D4_harmonic_wavenumbers_cm⁻¹": "68i 41i 35 95 102 116 130 135 148 155 157 168 193 203 220 228 248 269 284 289 322 337 342 381 388 445 498 518 527 589 593 627 639 651 665 999 1000 1204 1216 1319 1329 1386 1388 1571 1578 1579 1587 1603 1606 3429 3430 3511 3512 3698 3708 3712 3724 3733 3750 3806 3810 3814 3825", "B3LYP-D4_atoms_Å": "Ni 0.000 0.000 0.000; N 0.074 -0.494 -2.033; O 1.423 -0.715 -2.410; H -0.305 0.261 -2.615; H -0.461 -1.343 -2.248; N -1.692 -1.184 0.335; O -2.738 -0.776 -0.530; H -2.014 -1.085 1.304; H -1.509 -2.182 0.171; O -1.309 1.620 -0.310; O 1.370 -1.543 0.446; O 0.037 0.505 2.050; O 1.635 1.289 -0.353; H 1.436 -0.929 -3.360; H -3.535 -1.289 -0.302; H -1.038 2.232 -1.014; H -2.169 1.257 -0.593; H 0.997 -2.355 0.825; H 1.842 -1.826 -0.355; H 0.904 0.395 2.474; H -0.217 1.427 2.219; H 2.186 0.935 -1.073; H 2.232 1.381 0.408", "its_clusters_with_outer_waters": [{"hydrogen_bonds_given_to_the_outer_waters": 8, "hydrogen_bonds_taken_from_them": 3, "ωB97M-V_charge_on_them_e": 0.45, "B3LYP-D4_bonds_to_the_centre_Å": {"amine N of NH₂OH": [2.092, 2.102], "H₂O": [2.11, 2.116, 2.124, 2.125]}, "ωB97M-V_chemical_potential_less_that_with_no_outer_waters_kJ_per_mol": -14.0}], "the_first_cluster's_B3LYP-D4_atoms_Å": "Ni 0.000 0.000 0.000; N -0.065 -0.715 -1.965; O 0.950 -1.659 -2.272; H -0.006 0.048 -2.648; H -0.971 -1.178 -2.099; N -1.659 -1.142 0.601; O -2.359 -1.786 -0.451; H -2.324 -0.546 1.108; H -1.347 -1.867 1.256; O -1.269 1.607 -0.509; O 1.252 -1.609 0.565; O 0.069 0.680 2.011; O 1.683 1.225 -0.428; H 0.766 -1.978 -3.209; H -3.200 -2.170 -0.057; H -0.811 2.219 -1.133; H -2.087 1.306 -0.971; H 1.867 -1.331 1.286; H 1.795 -1.876 -0.193; H 0.917 0.380 2.423; H 0.071 1.647 2.074; H 2.238 0.845 -1.158; H 2.327 1.392 0.300; O 3.044 0.137 -2.521; H 2.656 0.735 -3.204; H 2.449 -0.647 -2.502; O 5.226 0.566 -0.879; H 5.693 -0.273 -0.743; H 4.497 0.358 -1.510; O 0.677 5.788 -1.824; H 0.105 6.152 -1.128; H 1.568 6.089 -1.586; O 0.429 -2.286 -4.774; H 0.172 -1.387 -5.109; H -0.359 -2.840 -4.886; O -0.126 0.247 -5.572; H 0.481 0.852 -5.077; H -1.021 0.539 -5.339; O -5.795 -0.162 -0.165; H -6.587 -0.208 -0.723; H -5.074 0.141 -0.764; O -3.496 0.431 -1.637; H -3.110 -0.448 -1.410; H -3.559 0.449 -2.604; O 3.841 1.466 1.261; H 4.444 1.158 0.533; H 4.201 2.304 1.587; O 1.643 1.833 -4.192; H 2.113 2.465 -4.755; H 1.200 2.374 -3.486; O 0.471 3.052 -2.064; H 1.064 2.626 -1.405; H 0.565 4.027 -1.943; O 2.491 -0.390 2.651; H 3.123 0.274 2.278; H 2.876 -0.722 3.475; O -4.657 -2.526 0.619; H -5.090 -3.284 0.197; H -5.182 -1.732 0.340"}], "run_times": ["a search by a learned potential (OrbMol-v2, with a cheap continuum), with single points by B3LYP-D4 in C-PCM water in PySCF, 3 runs (3 to 21 atoms): 18 to 359 s each on 8 vCPUs (AMD EPYC).", "relaxation of the likeliest forms by B3LYP-D4 in C-PCM water, in PySCF, 8 runs (20 to 23 atoms): 154 to 1,114 s each on 8 vCPUs (AMD EPYC, Intel Xeon).", "a search by a learned potential (OrbMol-v2, with a cheap continuum), with single points and forces by B3LYP-D4 in C-PCM water in PySCF, 2 runs (21 atoms): 348 to 354 s each on 8 vCPUs (AMD EPYC).", "relaxation of the likeliest forms by B3LYP-D4 in C-PCM water, in PySCF, 2 runs (3 to 5 atoms): 17 to 33 s each on 4 vCPUs (AMD EPYC).", "vibrations by B3LYP-D4 in C-PCM water, in PySCF, 2 runs (3 to 5 atoms): 5 to 11 s each on 4 vCPUs (AMD EPYC).", "def2-TZVPD single points in PySCF, in four functionals in SMD water, and in ωB97M-V also in C-PCM and a vacuum, 17 runs (3 to 23 atoms): 11 to 1,209 s each on 4 vCPUs (AMD EPYC).", "vibrations by B3LYP-D4 in C-PCM water, in PySCF, 3 runs (21 to 23 atoms): 507 to 770 s each on 16 vCPUs (AMD EPYC, Intel Xeon).", "a search of outer waters by a learned potential (OrbMol-v2, with a cheap continuum), 6 runs (41 to 59 atoms): 557 to 1,117 s each on 32 vCPUs (AMD EPYC, Intel Xeon).", "relaxation with outer waters by B3LYP-D4 in C-PCM water, in PySCF, 5 runs (41 to 57 atoms): 406 to 1,386 s each on 16 vCPUs (AMD EPYC).", "def2-TZVPD single points in PySCF, in three functionals in SMD water, 3 runs (57 to 59 atoms): 967 to 1,199 s each on 32 vCPUs (AMD EPYC).", "vibrations with outer waters by B3LYP-D4 in C-PCM water, in PySCF, 11 runs (41 to 59 atoms): 809 to 2,390 s each on 32 vCPUs (AMD EPYC, Intel Xeon).", "def2-TZVPD single points in PySCF, in three functionals in SMD water, 3 runs (41 atoms): 702 to 901 s each on 8 vCPUs (AMD EPYC, Intel Xeon).", "a search by a learned potential (OrbMol-v2, with a cheap continuum), with single points by B3LYP-D4 in C-PCM water in PySCF, 2 runs (20 to 23 atoms): 348 to 359 s each on 16 vCPUs (AMD EPYC, Intel Xeon).", "a search by a learned potential (OrbMol-v2, with a cheap continuum), with single points and forces by B3LYP-D4 in C-PCM water in PySCF, 4 runs (20 to 23 atoms): 268 to 737 s each on 16 vCPUs (AMD EPYC).", "relaxation with outer waters by B3LYP-D4 in C-PCM water, in PySCF (59 atoms): 1,186 s on 32 vCPUs (Intel Xeon)."]}